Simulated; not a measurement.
{"formula": "Cu2Al3", "space_group": "P-3m1", "property": "vacancy", "of": {"defect": "Al vacancy", "site": ["Al", "2d", "1/3", "2/3", 0.6501], "ends_as": "Cu on Al's site beside a vacancy of Cu", "charge": 0}, "method": {"name": "r²SCAN supercell, relaxed in a fixed cell", "program": "dft", "known_error": "In 25 pure metals the vacancy's energy was 0.3 eV from the measured one on average and up to 1.1 eV off; no alloy or metallic compound was checked, and of magnetic compounds only two oxides, whose O vacancies were 0.3 and 0.9 eV too high."}, "notes": ["It is in a supercell of 60 atoms that repeats every 9.6 Å.", "In the compound the chemical potential of Al is at most its element's, and wherever it is lower, the vacancy costs less by as much.", "An element's sites are numbered in the order in which the structure lists them."], "structure": {"cell": {"a": 4.1, "c": 4.995}, "sites": [["Cu", "2d", "1/3", "2/3", 0.1602], ["Al", "1a", 0, 0, 0], ["Al", "2d", "1/3", "2/3", 0.6501]], "relaxed_in": "r²SCAN", "starting_structure": "a calculated one from the Materials Project"}, "values": {"formation_energy_with_its_atom_put_in_its_element_eV": 0.48, "the_same_with_no_atom_moved_eV": 1.05, "element_as": "fcc Al (space group Fm-3m)", "change_of_net_moment_muB": 0.0}, "ground_state": {"method": "r²SCAN", "program": "dft", "energy_above_hull_meV_per_atom": 29, "magnetic_order": "none"}, "notes_on_the_results": {"notes": ["Of the sites that DFT relaxed, the cheapest is Al2.", "Relaxing moves the nearest atoms: 5 Cu by between 2.41 Å inwards and 0.05 Å outwards; 3 Al by 0.30 Å inwards on average. One Cu atom moves into the empty site and leaves its own, so the defect is an antisite beside a vacancy of Cu. The distances that shorten by 0.4 Å or more, to under 3.6 Å, are 1 Cu–Cu from 4.99 to 2.52 Å, 3 Cu–Cu from 4.14 to 2.58 Å, 3 Al–Cu from 4.82 to 2.82 Å and 3 Al–Al from 4.10 to 3.51 Å.", "A learned potential (PET-OMat) gave DFT its first guesses. It also pushed the atoms around this vacancy to look for other minima, and the lowest that it reached in that way led DFT to the form that counts. Such a search can miss a still lower one. Also relaxed: Al1, 0.01 eV higher (its largest move is Cu's 0.06 Å); Al2 from its first guess, 0.28 eV higher (its largest move is Al's 0.18 Å)."]}, "run_times": {"this_property": ["The learned potential PET-OMat, relaxations of a supercell with a vacancy (59 atoms, 2 defect positions): 55 s on 16 vCPUs (AMD EPYC).", "r²SCAN relaxation in a fixed cell, 4 runs (3×3×3 k-mesh): from 18 s (59 atoms, 5 steps) to 33 s (60 atoms, 4 steps) on 16 vCPUs (AMD EPYC), summing to 1.7 min.", "r²SCAN single point, 10 runs (59 atoms): from 14 s (3×3×3 k-mesh) to 1.7 min (160 k-points) on 16 vCPUs (AMD EPYC), summing to 6.9 min.", "r²SCAN single point, 2 runs (5 atoms): 4 s (324 k-points) and 25 s (1,920 k-points) on 4 vCPUs (AMD EPYC).", "Together these used 2.6 vCPU-hours.", "Its runs, timed or not, include those on the perfect crystal, but not any shared ones behind its element's energy."]}}